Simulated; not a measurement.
{"formula": "Sc2ZrCu4Si4", "space_group": "Immm", "property": "electric field gradients and quadrupole couplings", "method": {"name": "r²SCAN", "program": "dft", "known_error": "In our tests on 74 crystals, 83 quadrupole couplings of various elements lay typically 10% from the measured ones, and within 25% four times in five, though small ones can be far off."}, "notes": ["The gradients are for atoms at rest. Vzz is the tensor's principal value of largest size. A coupling is the size of eQVzz/h, for the isotope's tabulated quadrupole moment Q (Stone, IAEA, INDC(NDS)-0833, 2021). A site's number counts its element's sites in the structure's order."], "caution": "Some of these results are doubtful; see the notes after them.", "values": {"sites": {"Sc": {"Vzz_1e21_V_per_m2": 1.34, "asymmetry": 0.07, "isotope": "45Sc", "quadrupole_coupling_size_MHz": 7.11, "highest_NQR_line_MHz": 1.52}, "Zr": {"Vzz_1e21_V_per_m2": 3.71, "asymmetry": 0.01, "isotope": "91Zr", "quadrupole_coupling_size_MHz": 15.8, "highest_NQR_line_MHz": 4.74}, "Cu": {"Vzz_1e21_V_per_m2": -2.04, "asymmetry": 0.06, "Vzz_axis": "towards a neighbouring Cu", "isotope": "63Cu", "quadrupole_coupling_size_MHz": 10.9, "highest_NQR_line_MHz": 5.43}, "Si1": {"Vzz_1e21_V_per_m2": 1.79, "asymmetry": 0.34}, "Si2": {"Vzz_1e21_V_per_m2": 2.73, "asymmetry": 0.39}}}, "structure": {"cell": {"a": 3.942, "b": 6.375, "c": 12.977}, "sites": [["Sc", "4i", 0, 0, 0.3738], ["Zr", "2b", 0, 0.5, 0.5], ["Cu", "8l", 0, 0.1931, 0.1712], ["Si", "4g", 0, 0.3117, 0], ["Si", "4j", 0.5, 0, 0.2169]], "relaxed_in": "r²SCAN", "starting_structure": "a calculated one from the Open Quantum Materials Database"}, "ground_state": {"method": "r²SCAN", "program": "dft", "energy_above_hull_meV_per_atom": 0, "magnetic_order": "none"}, "notes_on_the_results": {"notes": ["Among the atoms of Cu, Vzz lies along 2 different directions.", "By Löwdin's projections, Cu's d orbitals hold 9.68 electrons, and dxy + dx²−y² − (dxz + dyz)/2 − dz² is +0.01, with z along the axis of Vzz. These counts move charge from anions to cations, so they compare only between sites with like neighbours, and to about 0.03 electron. A positive imbalance makes Vzz more positive, but uneven p orbitals, which aren't counted, often outweigh it.", "At Sc, Zr, Si1 and Si2, a coarser mesh of k-points may change the gradient by up to a quarter, or by 0.04 × 10²¹ V/m² where it is small."]}, "run_times": {"this_property": ["r²SCAN single point with electric field gradients (11 atoms, 1,280 k-points): 15 s on 16 vCPUs (AMD EPYC).", "r²SCAN single point with electric field gradients (11 atoms, 512 k-points): 23 s on 4 vCPUs (AMD EPYC).", "r²SCAN single point (11 atoms, 512 k-points): 37 s on 4 vCPUs (AMD EPYC).", "Together these used 8.0 vCPU-minutes."]}}